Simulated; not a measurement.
{"material": "A free film of cubic P-43m (the rhombohedral R3m phase before any strain) ZrO2 with (111) faces, 5 layers of cations thick, at +1.5% biaxial strain, bare", "series": ["A free film of cubic P-43m (the rhombohedral R3m phase before any strain) ZrO2 with (111) faces, 5 layers of cations thick, bare. What changes is the strain.", "A free film of ZrO2 with faces that come from the fluorite cube's {111}, 5 layers of cations thick, at +1.5% biaxial strain, bare. What changes is the phase and its face.", "A free film of a compound in the phase cubic P-43m (the rhombohedral R3m phase before any strain) with (111) faces, 5 layers of cations thick, at +1.5% biaxial strain, bare. What changes is the compound."], "method": "Plane-wave PAW DFT in VASP 6.6.1, with static nuclei and a 600 eV cutoff, on a neutral periodic film of Zr20O40 with 14 Å of vacuum and a dipole correction. It was cut from the crystal's r²SCAN+rVV10 structure (indexed on a cell of 5.104, 5.104 and 5.104 Å at 90.0°, 90.0° and 90.0°), with a face of 7.326 × 7.326 Å at 60.0°. Energies are on a 1×2 k-mesh that is shifted off Γ. Levels are on a 2×2 one with Γ, which can miss a band's edge, and so are HSE06's energies, as differences from r²SCAN+rVV10's. One-shot HSE06 is HSE06's energy and levels on r²SCAN+rVV10's orbitals, without self-consistency. There is no vibrational energy, substrate or electrode. The learned potential PET-MAD, with an electrostatic term of ours, relaxed 517 arrangements of a face on 1 cut between the layers of cations, with the inside held, and then 38 whole films. It also relaxed 3 starts made from the forms that like films take at another thickness or strain, in a smaller cell or in a like compound. With steps from PET-MAD, r²SCAN+rVV10 relaxed 3 structures, and this is the lowest that keeps the phase. The others ended -0.49 and -0.49 eV from it. No larger cell was searched, and no other phase unless this film or a like one fell into it. It was held to the symmetry that it was cut with. The other functionals' values are single points on that structure and on its crystal's. By our own marks, a film keeps its phase if at most a twentieth of its middle layers' bonds break, as few are new, and as vectors they lie within 0.11 Å of the crystal's on average. A bond that moves by over 1.2 Å counts as broken.", "known_errors": ["r²SCAN+rVV10's bare surface energies, as means over Wulff shapes, against 17 measured on oxides, nearly all by calorimetry on powders: 28% off on average (our mark is 25%), and 7 are too large in size; the changes between them are 79% off (mark 50%), and 37 of 49 go the right way. This missed our marks. The measurements disagree too: monoclinic ZrO2 has 3.45 J/m² by its heat of solution (Radha et al., 2009), and 1.93 by that of adsorbing water (Drazin and Castro, 2015).", "r²SCAN+rVV10's shifts of the outer atoms, against 18 from diffraction on TiO2, Al2O3, MgO and ZnO: 64% off on average (our mark is 40%), and 12 are too large in size; 16 of 18 have the right sign. This missed our marks.", "The crystals' ionisation energies in HSE06, one-shot or self-consistent, against 9 from photoemission on oxides and GaN: 7% off on average (our mark is 10%), and 3 are too large in size; the changes between them are 71% off (mark 50%), and 24 of 27 go the right way. This missed our marks.", "A search with twice the effort, from another seed, found a lower form, by over 0.02 J/m², in 0 of 40 bare films that keep their phase. The largest gain was 0.00 J/m², or 0% of their mean surface energy.", "The records give the forms so found, but a film with no such start may have missed as much.", "In PBEsol, Quantum ESPRESSO's energies for each area differ from VASP's by 1.1% on average, in 82 of our bare films.", "On average over the 319 of our bare ZrO2 films that had both, one-shot HSE06 differs from self-consistent HSE06 by 0.2% in the energy for each area, +0.05 eV (+0.6%) in the ionisation energy and +0.12 eV (+2.4%) in the gap."], "thickness_at_the_crystal's_density_nm": 1.45, "r²SCAN+rVV10_phase": "Of the 64 bonds that its middle has as cut, it has broken 0, and it has made 0 new. As vectors they lie 0.02 Å from the crystal's. The coordination there is 7.2. So it keeps its phase, but only while its symmetry is held. Without its symmetry, the lowest film that was found lies 0.49 eV a cell (25 meV per cation) lower in r²SCAN+rVV10, at the same lattice. Of the 64 bonds that that one's middle has as cut, it has broken 0, and it has made 0 new. As vectors they lie 0.26 Å from the crystal's. The coordination there is 6.6. So it has left its phase, as it was cut. Of the compound's crystals that we calculated, each turned and strained to fit, the nearest to its middle is tetragonal (P4₂/nmc), with the atoms a root-mean-square 0.08 Å off, and the next is cubic P-43m (the rhombohedral R3m phase before any strain), at 0.18 Å.", "energies": {"about": "The film's energy over that of its crystal under the same strain, for the area of its two faces, so it's their mean.", "surface_energy_J_per_m2": {"r²SCAN+rVV10": 1.503, "r²SCAN": 1.277, "PBEsol": 1.243, "LDA": 1.476, "one-shot HSE06": 1.209, "spread_as_percent_of_the_main_value": 20}, "the_compound's_usual_phase": "monoclinic (P2₁/c)", "the_film's_energy_over_that_phase's_crystal_meV_per_cation": {"r²SCAN+rVV10": 537.2, "r²SCAN": 491.4, "PBEsol": 477.4, "LDA": 523.5, "one-shot HSE06": 493.0}, "its_own_crystal's_part_of_that_meV_per_cation": {"r²SCAN+rVV10": 101.1, "r²SCAN": 120.9, "PBEsol": 116.7, "LDA": 95.3, "one-shot HSE06": 142.2}}, "r²SCAN+rVV10_stress": {"about": "The film's stress beyond its crystal's, as the mean of its two faces. It's positive where a face would shrink, and x is along the cell's first axis.", "surface_stress_N_per_m": {"xx": 5.09, "yy": 5.08, "xy": 0.0}, "the_crystal's_own_GPa": {"xx": 4.0, "yy": 4.0, "xy": 0.0}}, "levels_eV": {"the_top's_vacuum_over_the_bottom's": {"r²SCAN+rVV10": 0.08, "r²SCAN": 0.08, "PBEsol": 0.08, "LDA": 0.08}, "about_the_edges": "Against the vacuum beside each face. The film's own edges are its last filled and first empty levels, wherever in the film they lie. The crystal's edges are those of the bulk, placed by the mean potential at the middle layers' cations, so they leave out surface states and confinement.", "the_film's_own_edges": {"r²SCAN+rVV10": {"top": {"ionisation_energy": 6.84, "electron_affinity": 2.83}, "bottom": {"ionisation_energy": 6.75, "electron_affinity": 2.75}, "gap": 4.0}, "one-shot HSE06": {"top": {"ionisation_energy": 7.59, "electron_affinity": 2.33}, "bottom": {"ionisation_energy": 7.51, "electron_affinity": 2.24}, "gap": 5.26}}, "the_crystal's_edges": {"r²SCAN+rVV10": {"top": {"ionisation_energy": 7.51, "electron_affinity": 2.95}, "bottom": {"ionisation_energy": 7.43, "electron_affinity": 2.87}, "gap": 4.56}, "one-shot HSE06": {"top": {"ionisation_energy": 8.22, "electron_affinity": 2.45}, "bottom": {"ionisation_energy": 8.14, "electron_affinity": 2.36}, "gap": 5.78}}}, "r²SCAN+rVV10_structure": {"about": "Coordinations are Hoppe's effective ones, with their weighted bond lengths. An anion's charge is Bader's, with its hydrogens'. A face's anions are those down to 1.2 Å under its outer layer of cations.", "space_group_within_0.05_A": "P3m1", "its_cut_leaves_two_like_faces": false, "the_crystal": {"coordination": 7.1, "bond_A": 2.183, "bader_charge_e": 2.7, "anions": ["8 O on 4 cations at 2.23 Å, -1.35 e"]}, "layers_of_cations_from_the_top": {"coordination": [6.3, 7.2, 7.2, 7.2, 6.2], "bond_A": [2.185, 2.18, 2.185, 2.182, 2.18], "bader_charge_e": [2.67, 2.7, 2.7, 2.7, 2.67]}, "spacings_between_them_A": [2.853, 2.902, 2.899, 2.854], "their_changes_from_the_crystal's_percent": [-1.5, 0.2, 0.1, -1.5], "each_face's_anions_and_any_foreign_ones_inside": {"top": ["4 O on 3 cations at 2.25 Å, -1.35 e", "4 O on 4 cations at 2.22 Å, -1.34 e"], "bottom": ["4 O on 3 cations at 2.25 Å, -1.34 e", "4 O on 4 cations at 2.21 Å, -1.34 e"]}, "cell_A": [[7.326, 0.0, 0.0], [3.663, 6.345, 0.0], [0.0, 0.0, 27.2]], "fractional_positions": {"O": "0.6667 0.6667 0.7430; 0.1560 0.1560 0.7352; 0.1560 0.6880 0.7352; 0.6880 0.1560 0.7352; 0.3333 0.3333 0.6912; 0.8161 0.8161 0.6801; 0.8161 0.3678 0.6801; 0.3678 0.8161 0.6801; 0.0000 0.0000 0.6381; 0.4875 0.4875 0.6294; 0.4875 0.0251 0.6294; 0.0251 0.4875 0.6294; 0.6667 0.6667 0.5861; 0.1491 0.1491 0.5756; 0.1491 0.7017 0.5756; 0.7017 0.1491 0.5756; 0.3333 0.3333 0.5319; 0.8202 0.8202 0.5217; 0.8202 0.3596 0.5217; 0.3596 0.8202 0.5217; 0.0000 0.0000 0.4800; 0.4813 0.4813 0.4690; 0.4813 0.0375 0.4690; 0.0375 0.4813 0.4690; 0.6667 0.6667 0.4244; 0.1542 0.1542 0.4155; 0.1542 0.6916 0.4155; 0.6916 0.1542 0.4155; 0.3333 0.3333 0.3716; 0.8164 0.8164 0.3622; 0.8164 0.3672 0.3622; 0.3672 0.8164 0.3622; 0.0000 0.0000 0.3196; 0.4865 0.4865 0.3111; 0.4865 0.0271 0.3111; 0.0271 0.4865 0.3111; 0.6667 0.6667 0.2638; 0.1502 0.1502 0.2570; 0.1502 0.6995 0.2570; 0.6995 0.1502 0.2570", "Zr": "0.0000 0.0000 0.7132; 0.9929 0.5035 0.7085; 0.5035 0.9929 0.7085; 0.5035 0.5035 0.7085; 0.3333 0.3333 0.6073; 0.3294 0.8353 0.6039; 0.8353 0.3294 0.6039; 0.8353 0.8353 0.6039; 0.6667 0.6667 0.4998; 0.6637 0.1682 0.4975; 0.1682 0.6637 0.4975; 0.1682 0.1682 0.4975; 0.0000 0.0000 0.3937; 0.9967 0.5016 0.3907; 0.5016 0.9967 0.3907; 0.5016 0.5016 0.3907; 0.3333 0.3333 0.2901; 0.3252 0.8374 0.2854; 0.8374 0.3252 0.2854; 0.8374 0.8374 0.2854"}}, "run_times": ["a crystal's r²SCAN+rVV10 relaxation in VASP, with steps from PET-MAD, 3 runs (12 atoms): 330 to 1,065 s each on 8 vCPUs (AMD EPYC, Intel Xeon).", "a search of the faces with the learned potential PET-MAD, 2 runs (60 atoms): 572 to 1,074 s each on 16 vCPUs (AMD EPYC).", "a film's r²SCAN+rVV10 relaxation in VASP, with steps from PET-MAD, 4 runs (60 atoms): 487 to 2,168 s each on 16 vCPUs (AMD EPYC).", "relaxations with the learned potential PET-MAD (60 atoms): 86 s on 8 vCPUs (AMD EPYC).", "a film's single points in VASP, in r²SCAN+rVV10, r²SCAN, PBEsol and the LDA, with Bader's charges by critic2 (60 atoms): 846 s on 16 vCPUs (AMD EPYC).", "a film's one-shot HSE06 single point in VASP, after one in r²SCAN+rVV10 (60 atoms): 1,304 s on 16 vCPUs (Intel Xeon).", "a crystal's single points in VASP, in r²SCAN+rVV10, r²SCAN, PBEsol and the LDA, with Bader's charges by critic2, 2 runs (12 atoms): 207 to 234 s each on 8 vCPUs (AMD EPYC, Intel Xeon).", "a crystal's one-shot HSE06 single point in VASP, after one in r²SCAN+rVV10, 4 runs (12 atoms): 183 to 325 s each on 8 vCPUs (AMD EPYC, Intel Xeon).", "a crystal's single points in VASP, in r²SCAN+rVV10, r²SCAN, PBEsol and the LDA, with Bader's charges by critic2, 2 runs (12 atoms): 179 to 196 s each on 16 vCPUs (AMD EPYC).", "a crystal's r²SCAN+rVV10 relaxation in VASP, with steps from PET-MAD, 10 runs (12 to 24 atoms): 274 to 1,537 s each on 16 vCPUs (AMD EPYC, Intel Xeon)."]}